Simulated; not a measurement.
{"formula": "BaEuAl4O8", "space_group": "P-31m", "property": "band gap", "method": {"name": "HSE06, without phonons or spin–orbit coupling", "program": "our DFT code", "known_error": "In our tests on three rock-salt chalcogenides of divalent europium, HSE06's gap was 1 to 1.5 eV narrower than the measured one, and we have no test on its other compounds."}, "notes": ["With divalent europium this gap depends on the code: VASP's is usually about 0.3 eV narrower than our DFT code's.", "HSE06 with spin–orbit coupling isn't set up here for magnets.", "The remaining notes are on the crystal's structure and ground state.", "r²SCAN can make the volume of a compound of divalent Eu 5% too small.", "r²SCAN puts europium's filled 4f states too high, so the real gap may be much wider than r²SCAN's.", "r²SCAN can choose the wrong magnetic order, or give one to a crystal that really has none."], "caution": "The crystal's structure or ground state is in some doubt; see the notes after the results.", "values": {"band_gap_eV": 2.21, "gap_type": "direct", "valence_top_at": "Γ", "conduction_bottom_at": "Γ", "least_direct_gap_eV": 2.21, "band_gap_with_spin_orbit_eV": null}, "structure": {"cell": {"a": 5.274, "c": 7.881}, "sites": [["Ba", "1a", 0, 0, 0], ["Eu", "1b", 0, 0, 0.5], ["Al", "4h", "1/3", "2/3", 0.2218], ["O", "2c", "1/3", "2/3", 0], ["O", "6k", 0.3631, 0, 0.2877]], "relaxed_in": "r²SCAN", "starting_structure": "a calculated one, made by putting other elements into a structure from the Materials Project or the Crystallography Open Database and relaxing it with the learned potential PET-OMat"}, "ground_state": {"method": "r²SCAN", "program": "our DFT code", "energy_above_hull_meV_per_atom": 17, "band_gap_eV": 0.15, "magnetic_order": "ferromagnetic", "kind_of_order_is_decided_in_this_method": false}, "notes_on_the_results": {"notes": ["Both edges belong to the majority spin.", "The valence bands are as high at L, to within 0.01 eV.", "The remaining notes are on the crystal's structure and ground state.", "The crystal lies 17 meV per atom above another structure of this formula, one built by analogy with a form of BaSrAl₄O₈, in space group Imm2.", "The magnetic order is undecided, since the lowest states are too close to rank with confidence.", "The gap depends on the order: in r²SCAN and on the same k-points, another state, with opposed spins and no net moment, has a gap that is 0.06 eV wider."]}, "run_times": {"this_property": ["Our DFT code, HSE06 single point with band energies (14 atoms, 48 k-points, bands at 2 k-points, spin-polarised): 35 s on 16 vCPUs (Intel Xeon)."]}}